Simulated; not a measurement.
{"formula": "LaSc2Cu", "space_group": "P4/mmm", "property": "relaxed structure and formation energy", "method": {"name": "r²SCAN", "program": "dft", "known_error": "On alloys and other crystals with few anions or none in our tests, it missed measured formation enthalpies by 0.05 eV per atom and volumes by 1.5% on average. Its competing phases and elements may have used any of our builds. Put on one zero, their energies agreed within 0.13 meV per atom in nine of ten, but about one magnetic run in fifty ended in another state."}, "notes": ["A learned potential took the relaxation's first steps, and DFT finished it. No distortion of lower symmetry was looked for, except any that an order of spins or orbitals brings, so the crystal may be unstable against one.", "The hull is built from a list of measured and predicted phases of these elements, in the same method. Most of those were relaxed by a learned potential and then loosely by DFT, which in a few left the potential's cell as it was.", "In our tests the cohesive energies of 22 transition metals missed by 0.4 eV per atom on average, and a compound carries its elements' errors in proportion.", "The states at the Fermi level are averaged over about 0.1 eV.", "The formation energy is relative to double hcp La, hcp Sc (ferromagnetic in r²SCAN, unlike the real metal; the moments lower that metal by about 40 meV per Sc atom) and fcc Cu.", "Our list of phases has no other structure of this formula, so none was compared."], "values": {"formation_energy_eV_per_atom": -0.057, "energy_above_hull_meV_per_atom": 97, "cohesive_energy_eV_per_atom": 4.03, "band_gap_eV": 0.0, "states_at_fermi_level_per_eV_per_atom": 1.21, "unenhanced_sommerfeld_coefficient_mJ_per_K2_per_mol_of_atoms": 2.86, "density_g_per_cm3": 5.11, "volume_Å3_per_atom": 23.74, "magnetic_order": "none", "dimensions_of_bonding": 3, "is_polar": false, "nearest_neighbours_Å": {"Sc–Cu": 2.81, "La–La": 3.31}, "neighbours": {"La": "4 La at 3.31 Å and 8 Sc at 3.64 Å [cuboctahedron]", "Sc": "4 Cu at 2.81 Å, 5 Sc (1 at 3.09 and 4 at 3.31 Å) and 4 La at 3.64 Å", "Cu": "8 Sc at 2.81 Å [cube]"}, "shortest_distances_of_other_pairs_Å": {"Cu–Cu": 3.31}, "lowest_mixture_of_other_formulas": [{"formula": "Sc2Cu", "space_group": "Pnma", "share_of_atoms": 0.75, "formation_energy_eV_per_atom": -0.205, "structure_is_by_analogy": true}, {"formula": "La", "share_of_atoms": 0.25}], "energy_above_that_mixture_meV_per_atom": 97}, "structure": {"cell": {"a": 3.313, "c": 8.651}, "sites": [["La", "1a", 0, 0, 0], ["Sc", "2h", 0.5, 0.5, 0.3215], ["Cu", "1b", 0, 0, 0.5]], "relaxed_in": "r²SCAN", "before_relaxation": {"source": "a calculated one from the Alexandria database", "space_group": "P4/mmm", "cell": {"a": 3.354, "c": 8.414}, "sites": [["La", "1a", 0, 0, 0], ["Sc", "2h", 0.5, 0.5, 0.3166], ["Cu", "1b", 0, 0, 0.5]]}}, "notes_on_the_results": {"notes": ["No lower state came from starting with parallel or opposed spins."]}, "run_times": {"relaxation_and_ground_state": ["The learned potential PET-MAD, first guess at the structure, which DFT may not use (4 atoms): 16 s on 4 vCPUs (AMD EPYC).", "r²SCAN single point, 17 runs: from 10 s (4 atoms, 384 k-points, light settings) to 50 s (8 atoms, 200 k-points, spin-polarised, light settings) on 4 vCPUs (Intel Xeon), summing to 6.8 min.", "r²SCAN relaxation (4 atoms, 384 k-points, 5 steps): 15 s on 4 vCPUs (Intel Xeon).", "r²SCAN relaxation (4 atoms, 2,250 k-points, 4 steps): 15 s on 16 vCPUs (Intel Xeon).", "r²SCAN single point with band energies (4 atoms, 432 k-points, bands at 234 k-points): 17 s on 4 vCPUs (Intel Xeon).", "Together these used 34 vCPU-minutes."]}}